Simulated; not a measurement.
{"formula": "KTlFe2Br8", "space_group": "P-1", "property": "relaxed structure and formation energy", "method": {"name": "r²SCAN+U+rVV10 (U = 2.5 eV on Fe)", "program": "our DFT code", "known_error": "On oxides and halides with a U in our tests, it missed measured formation enthalpies by 0.03 eV per atom and volumes by 2% on average. Its competing phases and elements may have used any of our builds. Put on one zero, their energies agreed within 0.13 meV per atom in nine of ten, but about one magnetic run in fifty ended in another state."}, "notes": ["The values with spin–orbit coupling rest on a further run, with no atom moved and the spins started along c. All the others leave it out. In our tests on six compounds, our DFT code and VASP differed by 0.01 eV per atom on average in the coupling's effect on the formation energy.", "The hull is built from a list of measured and predicted phases of these elements, in the same method. Most of those were relaxed by a learned potential and then loosely by DFT, which in a few left the potential's cell as it was.", "The energies of the metals with a U, and of O₂, F₂ and Cl₂, each have a shift that is fitted to measured formation enthalpies.", "A label such as Br1 counts that element's sites, in the structure's order.", "The formation energy is relative to bcc K, hcp Tl, Fe's fitted energy and solid Br₂.", "Our list of phases has no other structure of this formula, so none was compared.", "Its gap is called direct or indirect in the zone of the magnetic cell, which is twice as large as the crystal's primitive cell and folds its bands.", "In our tests on five chlorides and bromides, the gap in r²SCAN with a U was up to 1.5 eV too narrow.", "r²SCAN+U+rVV10 can choose the wrong magnetic order, or give one to a crystal that really has none."], "structure": {"cell": {"a": 6.153, "b": 6.61, "c": 10.972, "alpha": 89.76, "beta": 89.98, "gamma": 70.42}, "sites": [["K", "1a", 0, 0, 0], ["Tl", "1b", 0, 0, 0.5], ["Fe", "2i", 0.4714, 0.4166, 0.2509], ["Br", "2i", 0.1332, 0.629, 0.748], ["Br", "2i", 0.2539, 0.7869, 0.2491], ["Br", "2i", 0.4033, 0.2614, 0.4337], ["Br", "2i", 0.4056, 0.2589, 0.069]], "relaxed_in": "r²SCAN+U+rVV10 (U = 2.5 eV on Fe)", "before_relaxation": {"source": "a calculated one from the Alexandria database", "space_group": "C2/m", "cell": {"a": 11.532, "b": 7.985, "c": 10.616, "beta": 91.2}, "sites": [["K", "2a", 0, 0, 0], ["Tl", "2c", 0, 0, 0.5], ["Fe", "4i", 0.3991, 0, 0.749], ["Br", "4i", 0.2887, 0, 0.5612], ["Br", "4i", 0.2922, 0, 0.9342], ["Br", "8j", 0.021, 0.2594, 0.7494]]}}, "values": {"formation_energy_eV_per_atom": -0.916, "energy_above_hull_meV_per_atom": 39, "band_gap_eV": 2.15, "gap_is_direct": false, "least_direct_gap_eV": 2.18, "density_g_per_cm3": 3.93, "volume_Å3_per_atom": 35.04, "magnetic_order": "antiferromagnetic", "kind_of_order_is_decided_in_this_method": true, "net_moment_μB_per_formula_unit": 0.0, "formation_energy_with_spin_orbit_eV_per_atom": -0.898, "band_gap_with_spin_orbit_eV": 2.1, "dimensions_of_bonding": 3, "is_polar": false, "nearest_neighbours_Å": {"Fe–Br": 2.35, "K–Br": 3.22, "Tl–Br": 3.25}, "neighbours": {"K": "8 Br at 3.22 to 3.61 Å", "Tl": "8 Br at 3.25 to 3.57 Å", "Fe": "4 Br (3 at 2.35 and 1 at 2.36 Å) [FeBr₄ tetrahedron, angles 106 to 117°]", "Br1": "1 Fe at 2.35 Å, 1 Tl at 3.56 Å and 1 K at 3.61 Å", "Br2": "1 Fe at 2.36 Å, 1 K at 3.22 Å and 1 Tl at 3.25 Å", "Br3": "1 Fe at 2.35 Å and 2 Tl at 3.54 and 3.57 Å", "Br4": "1 Fe at 2.35 Å and 2 K at 3.55 and 3.56 Å"}, "lowest_mixture_of_other_formulas": [{"formula": "FeBr2", "space_group": "P-3m1", "share_of_atoms": 0.5, "formation_energy_eV_per_atom": -0.838, "structure_is_from": "the Materials Project"}, {"formula": "KTlBr4", "space_group": "Pnna", "share_of_atoms": 0.5, "formation_energy_eV_per_atom": -1.072, "structure_is_from": "the Materials Project"}], "energy_above_that_mixture_meV_per_atom": 39}, "notes_on_the_results": {"notes": ["DFT reaches this structure both by itself and after a learned potential has taken the relaxation's first steps. No distortion of lower symmetry was looked for, except any that an order of spins or orbitals brings, so the crystal may be unstable against one.", "The crystal's relaxation began in space group C2/m with 12 atoms in the primitive cell, and didn't keep that symmetry.", "Through its 8 Br, Tl shares edges with 2 Tl and 2 Fe, and corners with 4 Fe. Through its 4 Br, Fe shares an edge with 1 Tl, and corners with 2 Tl. That count leaves out K.", "Occupations of the d shells' natural orbitals, out of 1 for each spin, with U = 2.5 eV on Fe: Fe, majority 1.00 × 5 and minority 0.29, 0.26, 0.25, 0.12 × 2."]}, "run_times": {"relaxation_and_ground_state": ["The learned potential PET-OMat, first guess at the structure, which DFT may not use (12 atoms): 12 s on 4 vCPUs (AMD EPYC).", "Our DFT code, r²SCAN+U+rVV10 single point, 9 runs (12 atoms): from 15 s (30 k-points, light settings) to 29 s (24 k-points, spin-polarised) on 4 vCPUs (Intel Xeon), summing to 3.3 min.", "Our DFT code, r²SCAN+U+rVV10 single point, 30 runs (spin-polarised, light settings): from 5 s (24 atoms, 15 k-points) to 26 s (24 atoms, 36 k-points) on 16 vCPUs, summing to 7.8 min.", "Our DFT code, r²SCAN+U+rVV10 relaxation, 8 runs (spin-polarised): from 9 s (12 atoms, 16 k-points, 6 steps) to 2.5 min (24 atoms, 64 k-points, 4 steps) on 16 vCPUs, summing to 6.3 min.", "Our DFT code, r²SCAN+U+rVV10 single point with band energies, 4 runs (24 atoms, spin-polarised): from 40 s (8 k-points, bands at 16 k-points) to 2.4 min (64 k-points, bands at 68 k-points) on 16 vCPUs (Intel Xeon), summing to 7.7 min.", "Our DFT code, r²SCAN+U+rVV10+SOC single point with band energies (24 atoms, 8 k-points, bands at 16 k-points): 28 s on 16 vCPUs (AMD EPYC).", "Together these used 6.2 vCPU-hours."]}}